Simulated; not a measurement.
{"formula": "BaPt2P3", "space_group": "P2_1/c", "property": "point defect", "of": {"defect": "P vacancy", "site": ["P", "4e", 0.0693, 0.1207, 0.5699]}, "method": {"name": "r²SCAN supercell at one k-point, searched from several starting structures in PBEsol, corrected for its size, and set against HSE06's band edges", "program": "VASP 6.6.1, with our DFT code for the band edges and the permittivity, and pydefect 0.10.1 for the correction", "known_error": "This sort of defect wasn't checked systematically, but donors' levels deeper than 0.1 eV were 0.4 eV from measured ones on average, and anion vacancies' 0.6 eV; formation energies were 0.5 eV off for Schottky and Frenkel pairs, nearly all in halides, and a like calculation of neutral oxygen vacancies was 0.8 eV off."}, "caution": "Some of these results are doubtful; see the notes after them.", "structure": {"cell": {"a": 8.365, "b": 5.802, "c": 11.7, "beta": 106.78}, "sites": [["Ba", "4e", 0.2403, 0.0861, 0.3521], ["Pt", "2a", 0, 0, 0], ["Pt", "2b", 0.5, 0, 0], ["Pt", "4e", 0.3384, 0.5161, 0.1613], ["P", "4e", 0.0693, 0.1207, 0.5699], ["P", "4e", 0.2757, 0.6158, 0.5829], ["P", "4e", 0.4551, 0.1522, 0.1746]], "relaxed_in": "r²SCAN", "starting_structure": "a calculated one from the Materials Project"}, "values": {"host_band_gap_eV": 0.47, "stable_charges": [3, 1, 0], "further_charges_may_be_stable": true, "transition_levels": [{"charges": "+3/+1", "above_valence_band_eV": 0.21, "below_conduction_band_eV": 0.26}, {"charges": "+1/0", "above_valence_band_eV": null, "below_conduction_band_eV": null}], "formation_energy_with_fermi_level_at_valence_band_top_eV": {"+3": 1.11, "+1": 1.53, "0": null}, "formation_energy_with_fermi_level_in_mid_gap_eV": 1.76, "growth_for_these_energies": {"favours_the_defect": "most", "chemical_potentials_from_elements_at_0_K_eV": {"P": -1.03}, "in_equilibrium_with": ["solid BaPtP from the Materials Project", "solid BaPt₃P₂ from Alexandria"]}, "opposite_growth": {"chemical_potentials_from_elements_at_0_K_eV": {"P": -0.53}, "in_equilibrium_with": ["solid PtP₂ from the Materials Project", "solid Ba₃P₄ from the Materials Project"], "adds_to_formation_energy_eV": 0.5}}, "ground_state": {"method": "r²SCAN", "program": "our DFT code", "energy_above_hull_meV_per_atom": 0, "magnetic_order": "none"}, "notes_on_the_results": {"notes": ["Charges from +3 to −1 were calculated, in a supercell of 48 atoms whose images lie 10.2 Å apart. There, at one mean-value k-point, away from Γ, VASP relaxed 18 defect structures with PBEsol, and then, with r²SCAN, the best at each charge that the defect held. A relaxation stops, often at its first step in the second functional, once it is predicted to gain under 4 meV more in the first or 8 meV in the second, and that gain is counted. One that runs out of steps may have up to 50 meV left. The size correction (after Kumagai and Oba) uses a static permittivity of 20 to 36 by axis. Of three sites it is on the one that is lowest at a charge of +1, by 0.28 and 0.39 eV in PBEsol. Its other charges were started only there, and on another site its levels may differ.", "Aligned by the mean electrostatic potential, HSE06's valence-band top lies 0.26 eV below r²SCAN's, and its conduction-band bottom 0.04 eV above r²SCAN's, whose gap is 0.17 eV with the supercell's settings. These values leave out spin–orbit coupling, which hardly changes the ground state's gap. Unless it is said below, a deep level stays put while those edges move, so its depth changes by that edge's shift.", "The level (+3/+1) is where those two charges cross, but the charge +2 may be stable between them, since not every starting structure settled in the search for a distortion that traps its electron. The charge of +1 may not be stable at all, since the state at a charge of +2 may lie lower. The level (+1/0) isn't settled: at a charge of 0, its electron might trap itself in so polar a crystal, and no distortion that would trap it was calculated. It isn't known whether the defect can turn negative.", "At a charge of +1, its nearest P (at first 2.21 Å away) moves about 0.2 Å inwards, and its 2 nearest Pt (at first 2.34 to 2.36 Å away) move about 0.05 Å outwards. At a charge of +3, its nearest P (at first 2.21 Å away) moves about 0.15 Å inwards, and its 2 nearest Pt (at first 2.34 to 2.36 Å away) move about 0.05 Å outwards.", "Not every starting structure settled in the search for a distortion that traps an electron at a charge of +3, so a lower state at a charge of +2 may have been missed.", "These further numbers aren't settled. States at a charge of +2 and 0 aren't counted, since a carrier might trap itself more deeply. If they are counted, then by r²SCAN's own states, at +3, +2, +1, 0 and −1, the metastable (+3/+2) lies 0.23 eV below the conduction-band bottom, and (+1/0) lies 0.05 eV below the conduction-band bottom. A carrier in a wide orbital is counted from its band edge there, and moves with it from r²SCAN to HSE06. The energy of so spread an electron depends on the cell. At its one k-point, the perfect crystal's lowest empty level lies 0.26 eV above the conduction-band bottom.", "These numbers aren't settled, and are only for information. With the Fermi level at the valence-band top, the formation energy came out at 1.99 eV or less at a charge of 0. A bound isn't a run's energy, but that of the next charge with a weakly bound carrier added.", "With the Fermi level at the valence-band top, the formation energy is 2.49 eV at a charge of −1. By these runs that charge is never stable, and in a larger cell the defect may not keep it.", "The level (+3/+1) lies inside r²SCAN's own valence band, and would leave the gap if it moved with that edge to HSE06's.", "The remaining notes are on the crystal's structure and ground state.", "In r²SCAN, a gap as narrow as this crystal's is often half the real one, or less."]}, "run_times": {"this_property": ["Our DFT code, r²SCAN single point (24 atoms, 18 k-points): 16 s on 4 vCPUs (AMD EPYC).", "Our DFT code, HSE06 single point with band energies, 3 runs (24 atoms, 36 k-points): from 7.2 min (bands at 6 k-points) to 9.8 min (bands at 14 k-points) on 32 vCPUs (AMD EPYC), summing to 27 min.", "Our DFT code, r²SCAN single point with band energies (24 atoms, 36 k-points, bands at 4 k-points): 9 s on 16 vCPUs (AMD EPYC).", "Our DFT code, r²SCAN DFPT Γ-point phonons, permittivity and Born charges with their ground state (24 atoms, 80 k-points, further k-points of its own for the field's response): 12 min on 16 vCPUs (AMD EPYC).", "pydefect, finite-size charge corrections, 20 runs: 2 to 4 s each on 4 vCPUs, summing to 53 s.", "Its runs, timed or not, include those on the perfect crystal, and any on an element, but not those behind its hull of competing phases."]}}